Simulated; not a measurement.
{"formula": "Tm(OH)2Cl", "space_group": "P2_1/m", "property": "surface energy and band edges", "of": {"face": "(1 0 -1)", "termination": "O, with H at 0.13 Å beneath it as cut"}, "method": {"name": "r²SCAN+rVV10 on a slab, with HSE06 for the band edges that are marked so", "program": "our DFT code", "known_error": "In our tests on ten faces, ionisation energies were on average 0.4 eV off in HSE06 and 0.8 in r²SCAN, and up to 1.1 and 1.7 too low (MgO), and seven faces' affinities 0.3 and 0.4 eV off on average, and up to 0.9 and 1.2; the surface energy is untested."}, "notes": ["Layers, chains or molecules can stay where the learned potential left them, with forces under the limit, so the outer atoms' moves are unsure.", "The cut breaks 7.4 Tm–O (2.27 Å) bonds per nm², besides 7.4 H–Cl (2.46 Å) contacts, for the two new faces together.", "The band edges leave out the 4f levels of Tm, which may really lie in the gap and set the ionisation energy or the affinity.", "The slab is bare and stoichiometric. A learned potential (PET-OMat) chose its cut and starting positions, from which r²SCAN+rVV10 relaxed it, with its middle held. A reconstruction may have been missed.", "The remaining notes are on the crystal's structure and ground state.", "Tm is calculated as trivalent, with its 4f electrons held in the core, so their moment and levels are left out. Its PAW file is pslibrary's, regenerated with an added f projector that was set by agreement with VASP.", "Tm's empty 4f level may really lie below the conduction band, and narrow the gap.", "The gap in r²SCAN+rVV10 is usually too narrow, unless a real 4f level lies inside it."], "values": {"surface_energy_J_per_m2": 0.65, "ionisation_energy_eV": 6.71, "electron_affinity_eV": 1.44, "ionisation_energy_hse06_eV": 7.31, "electron_affinity_hse06_eV": 1.04, "gap_at_face_eV": 5.27, "tensile_surface_stress_averaged_over_directions_N_per_m": 1.3, "outer_atoms_move_out_from_slab_middle_A": {"O": 0.0}}, "structure": {"cell": {"a": 6.102, "b": 3.512, "c": 6.523, "beta": 105.54}, "sites": [["Tm", "2e", 0.2183, 0.25, 0.3917], ["O", "2e", 0.0454, 0.25, 0.6603], ["O", "2e", 0.6048, 0.25, 0.408], ["H", "2e", 0.1375, 0.25, 0.8066], ["H", "2e", 0.6255, 0.25, 0.2658], ["Cl", "2e", 0.7281, 0.25, 0.9256]], "relaxed_in": "r²SCAN+rVV10", "starting_structure": "a measured one from the Crystallography Open Database", "slab": {"atoms": 48, "thickness_A": 20.1, "surface_cell": {"a": 3.51, "b": 7.65, "gamma": 90.0}}}, "ground_state": {"method": "r²SCAN+rVV10", "program": "our DFT code", "energy_above_hull_meV_per_atom": 0, "magnetic_order_without_4f_moments": "none"}, "notes_on_the_results": {"notes": ["Another cut of this face gives 0.84 J/m²."]}, "run_times": {"this_property": ["The learned potential PET-OMat, first guess at the structure, which DFT may not use (12 atoms): 8 s on 4 vCPUs (Intel Xeon).", "The learned potential PET-OMat, screening and relaxations of candidate slabs, 3 runs (at most 128 atoms): from 63 s (1 face) to 6.1 min (13 faces) on 16 vCPUs, summing to 9.1 min.", "Our DFT code, r²SCAN+rVV10 relaxation in a fixed cell, 8 runs (15 k-points, cell with vacuum): from 10 s (24 atoms, 6 steps) to 23 s (48 atoms, 7 steps) on 16 vCPUs (AMD EPYC), summing to 2.1 min.", "Our DFT code, r²SCAN+rVV10 single point, 8 runs (cell with vacuum): from 6 s (24 atoms, 24 k-points) to 15 s (48 atoms, 18 k-points) on 16 vCPUs (AMD EPYC), summing to 90 s.", "Our DFT code, r²SCAN+rVV10 single point, 7 runs: from 8 s (12 atoms, 90 k-points) to 27 s (36 atoms, 8 k-points, cell with vacuum) on 4 vCPUs (AMD EPYC), summing to 1.7 min.", "Our DFT code, r²SCAN+rVV10 single point with band energies, 4 runs (bands at 28 k-points, cell with vacuum): from 17 s (36 atoms, 24 k-points) to 27 s (48 atoms, 18 k-points) on 16 vCPUs (AMD EPYC), summing to 93 s.", "Our DFT code, r²SCAN+rVV10 single point with band energies, 2 runs (12 atoms, bands at 1 k-point): 6 s (48 k-points) and 7 s (50 k-points) on 4 vCPUs (AMD EPYC).", "Our DFT code, HSE06 single point, 5 runs: from 18 s (12 atoms, 48 k-points) to 3.2 min (36 atoms, 8 k-points, cell with vacuum) on 16 vCPUs (AMD EPYC), summing to 8.7 min.", "Together these used 6.3 vCPU-hours.", "These runs were for 4 cuts of its faces together."]}}